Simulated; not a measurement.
{"property": "formation energy and charge levels of a defect in a 2D semiconductor or insulator", "host": "monolayer MoTe₂ (2H)", "formula": "MoTe2", "defect": "Sn on a site of Mo beside a vacancy on a site of Te", "symbol": "Sn_Mo–v_Te", "series": ["Atoms on a site of Mo, beside a vacancy on a site of Te, in monolayer MoTe₂, with what is put in changing", "Monolayers with Sn on the site of a cation beside a vacancy on the site of an anion, with the host changing"], "method": "Plane-wave PAW DFT in our DFT code, on a free-standing monolayer that repeats only in its plane, with no symmetry and no vibrations. r²SCAN+rVV10 made 97 rough relaxations in a cell of 36 sites at one k-point, from different sites, remade bonds, random moves and net spins, and from the lowest neutral shapes among 120 relaxations in a learned potential. The search had no starts from the learned potential PET-MAD. In 3,051 other cases its starts gave a neutral form over 0.1 eV (4% of a typical gap) below the other first starts' in 1.0%, and such a form of another defect in 2.4%. That test covered only neutral states. r²SCAN+rVV10 relaxed the lowest few at each charge in the main cell of 108 sites at Γ, and HSE06, which has no dispersion here, relaxed the lowest few of those, and each charge's shape at the next. r²SCAN+rVV10 also tried HSE06's lowest. rev-vdW-DF2 relaxed only r²SCAN+rVV10's lowest, or failing that HSE06's. Each of these three functionals has its own lattice, which is held. Forces were brought under 0.025 eV/Å. The charges from −2 to +2 were tried. The screened hybrid is a single point on HSE06's structure. It is r²SCAN with a share of exact exchange that follows the sheet's calculated screening, from 5% at short range to 100% at long range. Spin–orbit coupling is only in the values that name it, which are single points with any moment along the normal. Each listed charge's lowest state in the main cell was tested by our DFT code's search for lower electronic states. A charged cell is corrected to a lone defect by our own form of the dielectric-slab correction (after Komsa and others, Phys. Rev. X 4, 031044), with r²SCAN+rVV10's static polarisabilities and the far atoms' potentials.", "lab_check_and_known_error": "This kind missed its lab check for levels, sites and ionisation energies, and passed it for the type of doping. The levels were measured by tunnelling in Mo and W dichalcogenides on substrates, while these sheets are free, and are themselves uncertain by 0.1 to 0.35 eV. With spin–orbit shifts added, HSE06's one-electron levels missed 21 measured depths by 0.30 eV on average (14% of the gap, against a mark of 10%), mostly by being shallower, and ordered 87% of clearly different pairs rightly. Its charge transition levels missed 12 by 0.29 eV (15%), the screened hybrid's by 0.27 (14%), and both ordered only 55% rightly. HSE06 had the measured type of doping in 24 of 26 cases, and the site, shape or spin in 10 of 14, some of them measured on thicker crystals, and two hosts' ionisation energies missed by 3% on average. Before doubtful measurements were set aside those were 25 of 29, 10 of 15 and, for three hosts, 6%. No formation energy was checked against a measurement. In r²SCAN+rVV10, and mostly in Mo and W dichalcogenides, a cell about twice as large moved formation energies and levels by 0.02 eV on average (under 1% of the mean energy or gap), though a shallow carrier's can move by 0.2. In that functional VASP repeated 49 formation energies to 0.02 eV on average (0.7% of their mean size), and 99 levels to under 0.01 eV (0.3% of the gap). In 59 cases from across this kind, a search with three times the starts found an HSE06 state that was over 0.1 eV lower (4% of a typical gap) at 10 of 195 charges, by up to 0.85 eV, though at none in a Mo or W dichalcogenide.", "definitions": "A defect counts as named while its guests stay near their sites and no other atom leaves its own by most of a bond. Other defects of the same atoms, such as swaps, weren't searched in full. Charge transition levels are thermodynamic, between the lowest shapes and spins found at each charge, and include the weakly screened energy of charging a sheet in vacuum. Of the band gaps, only the screened hybrid's and G₀W₀'s have that energy too, so a level just beyond another method's edge (a negative depth) can be inside a free sheet's gap. The screened hybrid's depths can be a few tenths of an eV too large, as its gap is mostly wider than G₀W₀'s and lacks spin–orbit coupling. A substrate or a dielectric would narrow the gap, and make donors and acceptors shallower. A carrier spreads over the cell if its mean weight on the outer half of the atoms is over 60% of that on all. A charge that is only such a carrier isn't counted, and a method that doesn't hold a charge has no value for its levels. A defect that is positive at mid-gap acts as a donor, and one that is negative as an acceptor, while a neutral one may still be a deep trap. There two charges are given where a level lies within 0.1 eV, and a neutral defect's spread carrier counts as given up. The screening length is 2π times the in-plane polarisability. One-electron levels are Kohn–Sham eigenvalues above that method's valence band, aligned by the far atoms with no charge correction. They're among the ten bands on either side of the last filled one, less those that spread over the cell. Without spin or spin–orbit coupling each holds two electrons. HSE06's solid reservoirs have r²SCAN+rVV10's cells, which are scaled to its own minimum unless they hold layers, chains or molecules. In a limit that is rich in one of the host's elements, the monolayer sets the other's, and no further compound is considered. A method in which the monolayer is unstable against its elements has no such limits. Heights count from the bent sheet, and nearest atoms are in Å from the defect's middle, with z along the normal. Moments are Hirshfeld's. A small v is a vacancy.", "notes": ["Sn_Mo–v_Te(+1) has opposed moments in HSE06, which favours them, so it may be a broken-symmetry stand-in for the true spin state. Its largest moment is 0.7 μB there, and 0.5 in r²SCAN+rVV10.", "Sn_Mo–v_Te(0) has another spin within 0.05 eV in HSE06, so its spin is undecided.", "Sn_Mo–v_Te(0) has opposed moments in HSE06, which favours them, so it may be a broken-symmetry stand-in for the true spin state. Its largest moment is 0.9 μB there, and 0.7 in r²SCAN+rVV10.", "Sn_Mo–v_Te(-1) has opposed moments in HSE06, which favours them, so it may be a broken-symmetry stand-in for the true spin state. Its largest moment is 1.0 μB there, and 0.8 in r²SCAN+rVV10.", "Sn_Mo–v_Te(-2) has another spin within 0.05 eV in HSE06, so its spin is undecided.", "Sn_Mo–v_Te(-2) has opposed moments in HSE06, which favours them, so it may be a broken-symmetry stand-in for the true spin state. Its largest moment is 1.3 μB there, and 1.2 in r²SCAN+rVV10.", "In r²SCAN+rVV10 the level to the charge +2 lies well inside the valence band, and isn't listed.", "In the screened hybrid the charge -2 is stable over less than 0.15 eV, which is within the method's error."], "host_values": {"lattice_constants_Å": {"HSE06": [3.512], "r²SCAN+rVV10": [3.54], "rev-vdW-DF2": [3.538]}, "bonds_in_HSE06_Å": {"Mo–Te": [2.7]}, "band_gap_eV": {"HSE06": 1.57, "screened hybrid": 1.9, "r²SCAN+rVV10": 1.17, "rev-vdW-DF2": 1.11, "r²SCAN+rVV10 with spin–orbit coupling": 1.04, "G₀W₀ from r²SCAN, on HSE06's structure": 1.67}, "valence_band_from_the_vacuum_eV": {"HSE06": -5.22, "screened hybrid": -5.4, "r²SCAN+rVV10": -5.08, "rev-vdW-DF2": -5.08, "r²SCAN+rVV10 with spin–orbit coupling": -4.95}, "static_screening_length_in_r²SCAN+rVV10_Å": 67.6, "carriers_trapped_by_the_perfect_sheet": {"about": "In the same cells and methods, the sheet with no defect was searched for a pair of holes or of electrons that traps itself, from joined atoms and broken bonds, and in HSE06 for a single carrier, from a few distortions. A positive depth means that they are lower trapped than in the band, and a negative one that the state is metastable. No barrier to trapping was calculated, and none of this was checked against a measurement.", "states": [{"carriers": "an electron", "structure_in_HSE06": "No bond is made or broken. The largest moment is 0.78 μB, on Mo.", "transition": "(0/-1)", "below_the_conduction_band_eV": {"HSE06": -0.06, "screened hybrid": 0.02}}, {"carriers": "two electrons", "structure_in_HSE06": "No bond is made or broken. The largest moment is 0.80 μB, on Mo.", "transition": "(0/-2)", "below_the_conduction_band_eV": {"HSE06": -0.33, "screened hybrid": -0.24}}]}, "formation_energy_eV_per_formula_unit": {"HSE06": -1.0, "r²SCAN+rVV10": -0.66, "rev-vdW-DF2": -0.53}}, "formation_energy_when_neutral_eV": {"from α-Sn, bcc Mo and solid Te (P3_121)": {"HSE06": 4.54, "r²SCAN+rVV10": 4.28, "rev-vdW-DF2": 4.06}, "on the two limits": "They are lower bounds, since a guest's own compounds with the host's elements may form first, which can raise them by several eV.", "Mo-rich, with Sn from α-Sn": {"HSE06": 4.04, "r²SCAN+rVV10": 3.94, "rev-vdW-DF2": 3.79}, "Te-rich, with Sn from α-Sn": {"HSE06": 3.54, "r²SCAN+rVV10": 3.61, "rev-vdW-DF2": 3.53}}, "energy_to_part_it_into_its_two_neutral_defects_eV": {"HSE06": 1.42, "r²SCAN+rVV10": 1.41, "rev-vdW-DF2": 1.45}, "charge_with_the_Fermi_level_at_mid_gap": {"HSE06": "0 or -1", "screened hybrid": "0 or -1", "r²SCAN+rVV10": "0 or -1", "rev-vdW-DF2": "0 or -1"}, "charges_stable_within_the_gap": {"HSE06": [1, 0, -1], "screened hybrid": [1, 0, -1, -2]}, "charge_transition_levels": [{"transition": "(+1/0)", "from_the_vacuum_eV": {"HSE06": -5.06, "screened hybrid": -5.03, "r²SCAN+rVV10": -5.06, "rev-vdW-DF2": -5.01, "r²SCAN+rVV10 with spin–orbit coupling": -5.03}, "above_the_valence_band_eV": {"HSE06": 0.15, "screened hybrid": 0.37, "r²SCAN+rVV10": 0.02, "rev-vdW-DF2": 0.07, "r²SCAN+rVV10 with spin–orbit coupling": -0.08}, "below_the_conduction_band_eV": {"HSE06": 1.42, "screened hybrid": 1.54, "r²SCAN+rVV10": 1.15, "rev-vdW-DF2": 1.04, "r²SCAN+rVV10 with spin–orbit coupling": 1.12}}, {"transition": "(0/-1)", "from_the_vacuum_eV": {"HSE06": -4.51, "screened hybrid": -4.44, "r²SCAN+rVV10": -4.47, "rev-vdW-DF2": -4.52, "r²SCAN+rVV10 with spin–orbit coupling": -4.45}, "above_the_valence_band_eV": {"HSE06": 0.71, "screened hybrid": 0.96, "r²SCAN+rVV10": 0.6, "rev-vdW-DF2": 0.56, "r²SCAN+rVV10 with spin–orbit coupling": 0.5}, "below_the_conduction_band_eV": {"HSE06": 0.86, "screened hybrid": 0.95, "r²SCAN+rVV10": 0.57, "rev-vdW-DF2": 0.55, "r²SCAN+rVV10 with spin–orbit coupling": 0.54}}, {"transition": "(-1/-2)", "from_the_vacuum_eV": {"HSE06": -3.64, "screened hybrid": -3.62, "r²SCAN+rVV10": -3.66, "rev-vdW-DF2": -3.6, "r²SCAN+rVV10 with spin–orbit coupling": -3.64}, "above_the_valence_band_eV": {"HSE06": 1.58, "screened hybrid": 1.78, "r²SCAN+rVV10": 1.42, "rev-vdW-DF2": 1.48, "r²SCAN+rVV10 with spin–orbit coupling": 1.3}, "below_the_conduction_band_eV": {"HSE06": -0.01, "screened hybrid": 0.12, "r²SCAN+rVV10": -0.24, "rev-vdW-DF2": -0.37, "r²SCAN+rVV10 with spin–orbit coupling": -0.27}, "notes_on_the_results": {"caution": ["In HSE06 and the screened hybrid the perfect sheet's own level for trapped electrons is deeper than this one or within 0.2 eV of it, so in this step the defect holds them little better, if at all."]}}], "agreement_of_the_methods": "HSE06, r²SCAN+rVV10 and rev-vdW-DF2 agree on the sign of the formation energy from the elements, and span 0.48 eV, or 11% of the largest. HSE06, screened hybrid, r²SCAN+rVV10 and rev-vdW-DF2 agree on its charge at mid-gap, though a level lies close to there. From the vacuum, the 4 functionals' (+1/0) levels span 0.05 eV, or 3% of HSE06's gap. From the vacuum, the 4 functionals' (0/-1) levels span 0.08 eV, or 5% of HSE06's gap. From the vacuum, the 4 functionals' (-1/-2) levels span 0.06 eV, or 4% of HSE06's gap.", "states": [{"charge": 1, "method": "HSE06", "net_spin_μB": 1, "structure": "One Sn lies 0.66 Å along the normal and 0.85 Å sideways from a site of Mo, with 3 Mo at 2.79, 3.17 and 3.40 Å and 4 Te at 2.84, 2.92 (×2) and 3.08 Å. From it, that site's other neighbours are 1 Te at 3.94 Å. A site of Te is empty, and around it Mo–Mo is 3.37 Å, against 3.51 Å in the perfect sheet. The two sites are 2.71 Å apart. The sheet bends by 0.2 Å across the cell.", "largest_moments_μB": ["Mo 0.66", "Mo -0.57", "Mo 0.54", "Mo 0.51", "Te 0.36", "Mo -0.32", "Te -0.22"], "Bader_charges_e": ["Sn +0.51"], "one_electron_levels_in_the_gap_eV": {"HSE06": ["0.61: up, empty, 53% on Te, 43% on Mo", "1.01: up, empty, 66% on Mo, 30% on Te", "1.33: up, empty, 72% on Mo, 27% on Te", "1.45: up, empty, 58% on Mo, 38% on Te, 5% on Sn", "0.73: down, empty, 62% on Mo, 35% on Te", "0.89: down, empty, 50% on Te, 48% on Mo", "1.27: down, empty, 65% on Mo, 32% on Te", "1.31: down, empty, 63% on Mo, 32% on Te, 5% on Sn"], "r²SCAN+rVV10 with spin–orbit coupling": ["0.27 (×2): empty", "0.41: empty", "0.57: empty", "0.64: empty", "0.83 (×2): empty", "0.95: empty"]}, "charge_correction_eV": 0.64, "nearest_atoms": ["Sn 0.24 -0.66 0.64", "Te 1.33 -2.33 -1.49", "Te -1.99 -2.31 1.54", "Mo 1.48 1.74 -0.02", "Te 1.76 -2.54 2.13", "Mo -1.88 1.86 -0.24", "Te -2.14 -2.49 -1.91", "Te -0.23 0.82 -2.01", "Mo 3.31 -1.30 0.14", "Te -3.59 0.64 1.53", "Te -1.94 3.65 1.74", "Te 1.46 3.69 1.80", "Te 3.24 0.76 1.86", "Mo 1.58 -4.49 0.14", "Mo -2.07 -4.51 -0.06", "Mo -3.90 -1.46 -0.20", "Te 3.29 0.66 -1.72"], "next_states_found": [{"higher_by_eV": {"HSE06": 0.09}, "net_spin_μB": 5, "structure": "One Sn lies 0.12 Å along the normal and 0.26 Å sideways from a site of Mo, with 5 Te at 2.79 and 2.83 (×4) Å and 2 Mo at 3.47 Å. A site of Te is empty, and around it Mo–Mo is 4.18 Å, against 3.51 Å in the perfect sheet. The two sites are 2.71 Å apart. Of the host's atoms, these have drawn together: Mo–Mo from 3.51 to 3.14 Å (×2). Its moments are opposed (a broken-symmetry state), so this isn't a true gap between multiplets."}, {"higher_by_eV": {"HSE06": 0.1}, "net_spin_μB": 3, "structure": "One Sn lies 0.16 Å along the normal and 0.67 Å sideways from a site of Mo, with 5 Te at 2.79 (×4) and 2.98 Å and 2 Mo at 3.04 Å. A site of Te is empty, and around it Mo–Mo is 3.71 Å, against 3.51 Å in the perfect sheet. The two sites are 2.71 Å apart."}]}, {"charge": 0, "method": "HSE06", "net_spin_μB": 2, "structure": "One Sn lies 0.56 Å along the normal and 0.84 Å sideways from a site of Mo, with 3 Mo at 2.79, 3.21 and 3.24 Å and 4 Te at 2.90 (×2), 2.93 and 3.06 Å. From it, that site's other neighbours are 1 Te at 3.84 Å. A site of Te is empty, and around it Mo–Mo is 3.35 Å, against 3.51 Å in the perfect sheet. The two sites are 2.71 Å apart. The sheet bends by 0.2 Å across the cell.", "largest_moments_μB": ["Mo 0.94", "Mo 0.62", "Mo 0.52", "Mo -0.45", "Te 0.30", "Mo -0.24", "Mo 0.14"], "Bader_charges_e": ["Sn +0.51"], "one_electron_levels_in_the_gap_eV": {"HSE06": ["0.21: up, filled, 51% on Te, 46% on Mo", "1.10: up, empty, 70% on Mo, 26% on Te", "1.34: up, empty, 67% on Mo, 30% on Te", "1.45: up, empty, 59% on Mo, 36% on Te, 5% on Sn", "0.01: down, filled, 58% on Te, 39% on Mo", "0.09: down, filled, 56% on Te, 41% on Mo", "0.81: down, empty, 64% on Mo, 32% on Te", "0.99: down, empty, 50% on Te, 47% on Mo", "1.40: down, empty, 61% on Mo, 33% on Te, 6% on Sn", "1.48: down, empty, 67% on Mo, 30% on Te"], "r²SCAN+rVV10 with spin–orbit coupling": ["0.10: filled", "0.39: empty", "0.59 (×2): empty", "0.85 (×2): empty", "0.91: empty", "0.95: empty"]}, "nearest_atoms": ["Sn 0.20 -0.64 0.53", "Te 1.33 -2.36 -1.51", "Te -1.95 -2.36 1.55", "Mo 1.54 1.73 -0.08", "Mo -1.81 1.79 -0.23", "Te 1.75 -2.53 2.08", "Te -2.10 -2.52 -1.91", "Te -0.16 0.84 -2.13", "Mo 3.31 -1.30 0.11", "Te -3.54 0.60 1.54", "Te -1.88 3.62 1.72", "Te 3.24 0.75 1.83", "Te 1.51 3.67 1.77", "Mo 1.63 -4.50 0.12", "Mo -3.85 -1.48 -0.21", "Mo -2.05 -4.54 -0.05", "Te 3.33 0.65 -1.76"], "next_states_found": [{"higher_by_eV": {"HSE06": 0.03}, "net_spin_μB": 0, "structure": "One Sn lies 0.55 Å along the normal and 0.84 Å sideways from a site of Mo, with 3 Mo at 2.79, 3.20 and 3.29 Å and 4 Te at 2.88 (×2), 2.94 and 3.06 Å. From it, that site's other neighbours are 1 Te at 3.85 Å. A site of Te is empty, and around it Mo–Mo is 3.34 Å, against 3.51 Å in the perfect sheet. The two sites are 2.71 Å apart. The sheet bends by 0.2 Å across the cell. Its moments are opposed (a broken-symmetry state), so this isn't a true gap between multiplets."}, {"higher_by_eV": {"HSE06": 0.06}, "net_spin_μB": 4, "structure": "One Sn lies 0.11 Å along the normal and 0.61 Å sideways from a site of Mo, with 5 Te at 2.79 (×2), 2.81 (×2) and 2.90 Å and 2 Mo at 3.09 Å. A site of Te is empty, and around it Mo–Mo is 4.13 Å, against 3.51 Å in the perfect sheet. The two sites are 2.71 Å apart. Of the host's atoms, these have drawn together: Mo–Mo from 3.51 to 3.15 Å (×2). Its moments are opposed (a broken-symmetry state), so this isn't a true gap between multiplets."}]}, {"charge": -1, "method": "HSE06", "net_spin_μB": 1, "structure": "One Sn lies 0.52 Å along the normal and 0.85 Å sideways from a site of Mo, with 3 Mo at 2.80, 3.21 and 3.24 Å and 4 Te at 2.86, 2.90, 2.94 and 3.07 Å. From it, that site's other neighbours are 1 Te at 3.79 Å. A site of Te is empty, and around it Mo–Mo is 3.34 Å, against 3.51 Å in the perfect sheet. The two sites are 2.70 Å apart. The sheet bends by 0.2 Å across the cell.", "largest_moments_μB": ["Mo 0.96", "Mo 0.70", "Mo -0.58", "Mo -0.51", "Te 0.37", "Mo -0.33", "Mo 0.23"], "Bader_charges_e": ["Sn +0.50"], "one_electron_levels_in_the_gap_eV": {"HSE06": ["0.03: up, filled, 49% on Te, 47% on Mo", "0.10: up, filled, 69% on Mo, 28% on Te", "0.27: up, filled, 50% on Te, 46% on Mo", "1.22: up, empty, 65% on Mo, 30% on Te, 5% on Sn", "1.44: up, empty, 67% on Mo, 29% on Te", "0.01: down, filled, 52% on Te, 45% on Mo", "0.13: down, filled, 55% on Te, 41% on Mo", "0.17: down, filled, 60% on Mo, 39% on Te", "1.05: down, empty, 57% on Te, 41% on Mo", "1.42: down, empty, 57% on Mo, 36% on Te, 7% on Sn", "1.50: down, empty, 69% on Mo, 28% on Te"], "r²SCAN+rVV10 with spin–orbit coupling": ["0.03: filled", "0.07: filled", "0.16 (×2): filled", "0.66: empty", "0.75: empty", "0.89: empty", "0.93: empty", "0.97: empty"]}, "charge_correction_eV": 0.65, "nearest_atoms": ["Sn 0.19 -0.63 0.48", "Te 1.32 -2.35 -1.51", "Te -1.92 -2.37 1.54", "Mo 1.54 1.75 -0.11", "Mo -1.79 1.78 -0.24", "Te 1.74 -2.51 2.06", "Te -2.08 -2.53 -1.89", "Te -0.14 0.87 -2.18", "Mo 3.33 -1.31 0.09", "Te -3.53 0.60 1.54", "Te -1.86 3.61 1.71", "Te 3.24 0.74 1.80", "Te 1.52 3.67 1.75", "Mo 1.64 -4.50 0.13", "Mo -3.84 -1.49 -0.20", "Mo -2.06 -4.54 -0.04", "Te 3.34 0.64 -1.78"], "next_states_found": [{"higher_by_eV": {"HSE06": 0.13}, "net_spin_μB": 3, "structure": "One Sn lies 0.67 Å along the normal and 0.87 Å sideways from a site of Mo, with 3 Mo at 2.76, 3.20 and 3.45 Å and 4 Te at 2.86, 2.90, 2.92 and 3.07 Å. From it, that site's other neighbours are 1 Te at 3.98 Å. A site of Te is empty, and around it Mo–Mo is 3.56 Å, against 3.51 Å in the perfect sheet. The two sites are 2.71 Å apart. The sheet bends by 0.2 Å across the cell."}]}, {"charge": -2, "method": "HSE06", "net_spin_μB": 2, "structure": "One Sn lies 0.57 Å along the normal and 0.91 Å sideways from a site of Mo, with 3 Mo at 2.81, 3.09 and 3.36 Å and 4 Te at 2.88, 2.95, 2.97 and 3.05 Å. From it, that site's other neighbours are 1 Te at 3.82 Å. A site of Te is empty, and around it Mo–Mo is 3.54 Å, against 3.51 Å in the perfect sheet. The two sites are 2.71 Å apart. The sheet bends by 0.2 Å across the cell.", "largest_moments_μB": ["Mo 1.31", "Mo 0.83", "Mo 0.77", "Mo -0.50", "Mo -0.40", "Mo -0.39", "Te 0.24"], "Bader_charges_e": ["Sn +0.53"], "one_electron_levels_in_the_gap_eV": {"HSE06": ["0.03: up, filled, 49% on Mo, 49% on Te", "0.09: up, filled, 69% on Mo, 31% on Te", "0.17: up, filled, 50% on Te, 46% on Mo", "0.22: up, filled, 53% on Mo, 44% on Te", "0.49: up, filled, 48% on Te, 47% on Mo, 5% on Sn", "1.43: up, empty, 58% on Mo, 34% on Te, 8% on Sn", "0.11: down, filled, 53% on Mo, 44% on Te", "0.21 (×2): down, filled, 52% on Mo, 44% on Te", "0.30: down, filled, 60% on Te, 38% on Mo", "1.19: down, empty, 52% on Mo, 47% on Te"], "r²SCAN+rVV10 with spin–orbit coupling": ["0.03 (×2): filled", "0.10 (×2): filled", "0.13: filled", "0.19: filled", "0.24: filled", "0.38: filled", "0.77: empty", "1.00: empty"]}, "charge_correction_eV": 2.61, "nearest_atoms": ["Sn 0.16 -0.59 0.52", "Te 1.29 -2.35 -1.45", "Te -1.90 -2.45 1.59", "Mo 1.68 1.68 -0.15", "Mo -1.86 1.63 -0.27", "Te -2.03 -2.59 -1.89", "Te 1.77 -2.52 2.06", "Te -0.07 0.83 -2.17", "Mo 3.39 -1.37 0.09", "Te -3.52 0.53 1.60", "Te -1.85 3.53 1.65", "Te 3.30 0.67 1.80", "Te 1.58 3.61 1.71", "Mo 1.68 -4.53 0.15", "Mo -3.76 -1.50 -0.19", "Mo -2.04 -4.58 -0.02", "Te 3.42 0.56 -1.82"], "next_states_found": [{"higher_by_eV": {"HSE06": 0.04}, "net_spin_μB": 0, "structure": "One Sn lies 0.58 Å along the normal and 0.87 Å sideways from a site of Mo, with 3 Mo at 2.81, 3.25 and 3.28 Å and 4 Te at 2.84, 2.90, 2.93 and 3.07 Å. From it, that site's other neighbours are 1 Te at 3.92 Å. A site of Te is empty, and around it Mo–Mo is 3.52 Å, against 3.51 Å in the perfect sheet. The two sites are 2.71 Å apart. The sheet bends by 0.2 Å across the cell. Its moments are opposed (a broken-symmetry state), so this isn't a true gap between multiplets."}, {"higher_by_eV": {"HSE06": 0.22}, "net_spin_μB": 0, "structure": "One Sn lies 0.41 Å along the normal and 0.79 Å sideways from a site of Mo, with 3 Mo at 2.83, 3.06 and 3.35 Å and 4 Te at 2.84, 2.90, 2.97 and 3.00 Å. From it, that site's other neighbours are 1 Te at 3.70 Å. A site of Te is empty, and around it Mo–Mo is 3.32 Å, against 3.51 Å in the perfect sheet. The two sites are 2.71 Å apart. The sheet bends by 0.2 Å across the cell."}]}], "lowest_neutral_shapes_of_the_search": [{"method": "r²SCAN+rVV10, roughly, in the small cell", "above_the_lowest_eV": 0.0, "net_spin_μB": 2, "structure": "One Sn lies 0.60 Å along the normal and 0.89 Å sideways from a site of Mo, with 3 Mo at 2.80, 3.27 and 3.31 Å and 4 Te at 2.89, 2.92, 2.97 and 3.05 Å. From it, that site's other neighbours are 1 Te at 3.92 Å. A site of Te is empty, and around it Mo–Mo is 3.39 Å, against 3.54 Å in the perfect sheet. The two sites are 2.71 Å apart."}, {"method": "r²SCAN+rVV10, roughly, in the small cell", "above_the_lowest_eV": 0.49, "net_spin_μB": 0, "structure": "One Sn lies 0.07 Å along the normal and 0.81 Å sideways from a site of Mo, with 5 Te at 2.79 (×2), 2.81, 2.83 and 3.01 Å and 2 Mo at 2.96 Å. A site of Te is empty, and around it Mo–Mo is 3.69 Å, against 3.54 Å in the perfect sheet. The two sites are 2.72 Å apart."}, {"method": "r²SCAN+rVV10, roughly, in the small cell", "above_the_lowest_eV": 0.62, "net_spin_μB": 6, "structure": "One Sn lies 0.75 Å along the normal and 0.97 Å sideways from a site of Mo, with 2 Mo at 2.92 and 3.05 Å and 4 Te at 2.99 (×3) and 3.12 Å. From it, that site's other neighbours are 1 Te at 3.91 Å. A site of Te is empty, and around it Mo–Mo is 3.52 Å, against 3.54 Å in the perfect sheet. The two sites are 2.71 Å apart."}], "run_times": ["r²SCAN+rVV10 single point in our DFT code (36 atoms): 14 s on 4 vCPUs (AMD EPYC).", "r²SCAN+rVV10 rough relaxations of the search, up to eight in turn, in our DFT code, 31 runs (35 atoms): 65 to 2,087 s each on 4 vCPUs (AMD EPYC 9755).", "relaxations with a learned potential, and not DFT (35 atoms): 3 s on one shared H100.", "r²SCAN+rVV10 single point in our DFT code, 6 runs (107 to 108 atoms): 43 to 261 s each on 16 vCPUs (AMD EPYC, AMD EPYC 9755, Intel Xeon 6975P-C).", "r²SCAN+rVV10 relaxation in our DFT code, 21 runs (107 atoms): 163 to 807 s each on 16 vCPUs (AMD EPYC 9755, Intel Xeon 6975P-C).", "HSE06 single point in our DFT code (108 atoms): 14 s on one H100.", "HSE06 relaxation in our DFT code, 18 runs (107 atoms): 14 to 52 s each on one H100.", "HSE06 search for a lower electronic state in our DFT code, 6 runs (107 atoms): 49 to 70 s each on one H100.", "r²SCAN+rVV10 search for a lower electronic state in our DFT code, 6 runs (107 atoms): 630 to 3,088 s each on 16 vCPUs (AMD EPYC 9755, Intel Xeon 6975P-C).", "screened hybrid single point in our DFT code (108 atoms): 31 s on one H200.", "screened hybrid single point with a search for a lower electronic state in our DFT code, 4 runs (107 atoms): 159 to 179 s each on one H100.", "rev-vdW-DF2 single point in our DFT code (108 atoms): 26 s on 16 vCPUs (AMD EPYC).", "rev-vdW-DF2 relaxation with a search for a lower electronic state in our DFT code, 4 runs (107 atoms): 318 to 415 s each on 16 vCPUs (AMD EPYC 9755, Intel Xeon 6975P-C).", "r²SCAN+rVV10 spin–orbit single point in our DFT code (108 atoms): 15 s on one H200.", "r²SCAN+rVV10 spin–orbit single point with a search for a lower electronic state in our DFT code, 4 runs (107 atoms): 63 to 83 s each on one H100."]}